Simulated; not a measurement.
{"step": "CCN* → CN* + C*", "face": "CoAl(110)", "about": "Part of a survey of atoms and small clusters of C, B, Si and P, some with N or O, which a precursor or co-reactant might leave in the thermal atomic layer deposition of CoAl on itself. The slab was cut from the crystal at rev-vdW-DF2's lattice (a = 2.839 Å), and is 6.2 Å thick, with its lowest 50% of atoms held and Al and Co outermost. It's the face that NiAl and RhAl have lowest in rev-vdW-DF2, and its surface energy is 5% above that of CoAl's own lowest, (210), at the middle of the film's range of chemical potentials. In rev-vdW-DF2's tests of this slab with Cl, CO and an adatom, a finer k-mesh than the energies' moved an energy of adsorption by up to 0.02 eV (0.8%), a wider cell (where the site was the same) by 0.006 eV (0.3%), and more held layers by 0.04 eV (1.9%), where the percentages are of those energies' mean size. The clean slab has no moment in rev-vdW-DF2, but r²SCAN+rVV10 has a magnetic state that is 41 meV an atom lower, which isn't used.", "method": "Plane-wave PAW DFT in our DFT code. rev-vdW-DF2 made the structures and vibrations, from starts that learned potentials proposed, and r²SCAN+rVV10, optB88-vdW and RPBE are single points on those structures. optB88-vdW is close kin to rev-vdW-DF2, so their agreement shows little, and RPBE has no dispersion, so it binds large fragments too weakly. A star marks what is adsorbed. Each fragment is alone in its cell on a clean face, where a film that grows is crowded and rough. Energies are electronic, with no zero-point energy unless they say so. The slab is Al32Co32, with its lowest 32 atoms held, in a cell of 0.91 nm² by 22.5 Å, with a dipole correction. Its k-mesh is 2×2 shifted for structures and 3×3 shifted for energies, which are extrapolated from a Gaussian smearing of 0.2 eV. Each energy had a search for lower electronic states. rev-vdW-DF2's also tested for a magnet, and the other methods have spin only where it found one. Wavenumbers are with the slab held still, so by the reduced mass the stretch of a bond to one of its atoms is too low, by up to about half where that atom is much the lighter. Reactants and products are each at their lowest found, and apart, from runs that aren't among those timed here. Atoms count as bonded within 1.22 times the sum of their covalent radii plus 0.1 Å, and hollows of different stacking aren't told apart.", "search": "The learned potential PET-MAD began 18 scans and 40 guesses with the bonds half made, and refined the lowest, which it also tried at 24 other places. Another learned potential climbed from 32 copies of the lowest tops. DFT tried 3 of the lowest paths, and a lower one may exist. Moves between sites and conformers are taken to be faster than the step. One calculator jumped between all these structures, which is the likely cause of any warning on its trajectory's energy.", "known_errors": ["Against 15 barriers of small molecules on Ru, Rh, Ir and NiAl, derived from measurements (three are those of functionals that match molecular beams, one of them RPBE), the mean absolute error was 0.41 eV (46% of the mean size) in rev-vdW-DF2, 0.50 (55%) in r²SCAN+rVV10, 0.35 (39%) in optB88-vdW and 0.16 (18%) in RPBE. On average rev-vdW-DF2 put the 7 from the gas 0.56 eV (77%) too low, the 5 splittings on the surface 0.29 eV (31%) too low and the 3 recombinations 0.28 eV (22%) too high. In rev-vdW-DF2, 29 differences between them of over 0.2 eV (0.87 on average) were 58% off, and 86% had the right sign. So rev-vdW-DF2 missed our pass mark (0.2 eV and 25%, with differences under 50% off and 85% right in sign). RPBE met it. Trends between faces are barely tested. No measured case had a halogen, a precursor or a large ligand, or was on Mo or a silicide.", "No measured case had B, Si, P, a bare cluster or a C–C scission, and the error in an energy of formation grows with each atom.", "A random 162 steps were searched again on PET-MAD alone, about three times as hard and from another seed. In rev-vdW-DF2 its top was over 0.1 eV lower (about 14% of a typical barrier) in 24, and that much higher in 11. Only 10 of the lower ones were converged saddles that lead to the products, and those were at most 0.5 eV lower.", "As a test of the program alone, VASP made r²SCAN+rVV10 single points on the same structures for 1099 steps of smaller fragments without spin. Its barriers differed from our DFT code's by a mean 0.004 eV (0.6% of their mean size), and by at most 0.03."], "outcome": "The top is a saddle that was converged on DFT's forces, with a negative curvature along its mode. DFT relaxations from its two sides gave the structures before and after it. Those could stop at 0.05 eV/Å, so either may be a shelf and no true minimum.", "top_above_the_reactants_eV": {"rev-vdW-DF2": 1.15, "r²SCAN+rVV10": 1.13, "optB88-vdW": 1.19, "RPBE": 1.41, "range": "0.28 eV, 23% of their mean size (0.06 eV without RPBE)"}, "reaction_energy_eV": {"rev-vdW-DF2": -0.75, "r²SCAN+rVV10": -1.06, "optB88-vdW": -0.67, "RPBE": -0.23, "range": "0.83 eV, 123% of their mean size (0.39 eV without RPBE)", "signs": "agree"}, "rates": {"about": "By transition-state theory, at kT/h over the highest in free energy of the top and the two sides, with no tunnelling, diffusion or count of equivalent paths. Where two fragments meet, a constant is per site, and is to be multiplied by both coverages. The adsorbate's atoms vibrate harmonically on a rigid slab, with imaginary modes and those under 50 cm⁻¹ raised to that, which understates the entropy of what is loosely bound.", "°C": [200, 300, 400], "forward": {"rev-vdW-DF2_zero_point_change_to_the_top_eV": -0.05, "rev-vdW-DF2_prefactor_over_the_top_at_300_°C_per_s": "3.5e+12", "log10_rate_constant_per_s": {"rev-vdW-DF2": [0.8, 2.9, 4.4], "r²SCAN+rVV10": [1.0, 3.1, 4.5], "optB88-vdW": [0.3, 2.5, 4.0], "RPBE": [-1.9, 0.6, 2.4], "range": [2.9, 2.5, 2.1], "range_without_RPBE": [0.7, 0.6, 0.5]}}, "backward": {"rev-vdW-DF2_zero_point_change_to_the_top_eV": -0.04, "rev-vdW-DF2_prefactor_over_the_top_at_300_°C_per_s": "4.3e+13", "log10_rate_constant_per_s": {"rev-vdW-DF2": [-6.3, -2.7, -0.3], "r²SCAN+rVV10": [-9.4, -5.3, -2.5], "optB88-vdW": [-5.9, -2.4, 0.0], "RPBE": [-3.5, -0.4, 1.7], "range": [5.9, 4.9, 4.2], "range_without_RPBE": [3.5, 2.9, 2.5]}}}, "in_rev-vdW-DF2": {"apart": {"CCN*": "C to 2 Al and 2 Co", "C*": "C to 3 Al and 2 Co", "CN*": "C to 1 Al and 2 Co; N to 1 Al and 1 Co"}, "along_the_path": {"before": {"eV_against_the_top_on_the_structures_mesh": -1.15, "parting_C1–C2_Å": 1.39, "bonded": "C to 2 Al and 2 Co"}, "top": {"eV_against_the_top_on_the_structures_mesh": 0.0, "parting_C1–C2_Å": 1.68, "bonded": "C to 2 Al and 2 Co; C to 1 Co"}, "after": {"eV_against_the_top_on_the_structures_mesh": -1.64, "parting_C1–C2_Å": 3.16, "bonded": "C to 3 Al and 2 Co; C to 2 Al and 2 Co"}}, "at_the_top": {"bonds_to_the_slab_Å": {"C1–Co(s)": [1.77, 1.78], "C1–Al(s)": [2.13, 2.13], "C2–Co(s)": [1.89]}, "own_bonds_Å": {"C1–C2": 1.68, "C2–N3": 1.19}, "bader_charge_e": -1.65, "bader_charges_e": {"C1": -1.27, "C2": 0.66, "N3": -1.04}, "work_function_eV": {"clean": 5.0, "with_it": 5.8}, "d_band_centre_of_the_bonded_atoms_when_clean_eV": -0.72, "largest_move_of_a_slab_atom_Å": 0.3, "wavenumbers_cm-1": "322i 52 128 348 357 400 455 790 1966", "structure_Å": "C1 0.00 0.00 0.54; C2 -0.68 -0.94 1.77; N3 -0.63 -0.86 2.95; Al(s) -1.65 1.22 -0.05; Al(s) 1.70 -1.15 -0.05; Co(s) 0.96 1.36 -0.05; Co(s) -0.97 -1.37 -0.05"}}, "run_times": ["a search for a fragment's poses with the learned potential PET-MAD (67 atoms): 269 s on 16 vCPUs (AMD EPYC).", "a search for a step's saddles with the learned potential PET-MAD (67 atoms): 369 s on 16 vCPUs (AMD EPYC).", "rev-vdW-DF2 search for a saddle and its ends in our DFT code, with the learned potential PET-MAD choosing the steps, 2 runs (67 atoms): 455 to 739 s each on 16 vCPUs (Intel Xeon).", "rev-vdW-DF2 relaxation of a slab in our DFT code (64 atoms): 17 s on 16 vCPUs (AMD EPYC).", "rev-vdW-DF2 single point on a slab in our DFT code, with a search for lower electronic states, 3 runs (64 to 67 atoms): 11 to 623 s each on 16 vCPUs (AMD EPYC, Intel Xeon).", "r²SCAN+rVV10 single point on a slab in our DFT code, with a search for lower electronic states, 2 runs (64 to 67 atoms): 62 to 68 s each on 16 vCPUs (AMD EPYC).", "optB88-vdW single point on a slab in our DFT code, with a search for lower electronic states, 2 runs (64 to 67 atoms): 23 to 36 s each on 16 vCPUs (AMD EPYC, Intel Xeon).", "RPBE single point on a slab in our DFT code, with a search for lower electronic states, 2 runs (64 to 67 atoms): 15 to 29 s each on 16 vCPUs (AMD EPYC).", "searches for saddles and their ends with a learned potential, and not DFT (67 atoms): 15 s on one shared H100.", "rev-vdW-DF2 force constants of an adsorbate by finite differences in our DFT code (67 atoms): 295 s on 16 vCPUs (Intel Xeon)."]}